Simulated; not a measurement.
{"formula": "La6Ir2PtN", "space_group": "P2_1/c", "property": "orbital make-up of the electronic states", "method": {"name": "r²SCAN, with Löwdin's projections of the states", "program": "our DFT code", "known_error": "In our tests on 61 crystals, our DFT code and VASP agreed within 0.05 eV on a centre and 1 point on a share nine times in ten, but another choice of orbitals often changes a share by 10 to 60% of itself, and typically moves a centre by 0.1 eV, or by 0.3 for an early metal's d and 0.7 for a metal's p."}, "notes": ["Our DFT code projects the states on free atoms' orbitals, made orthogonal by Löwdin's method, and our own script averages over energy, so counts and shares are approximate.", "A shell's centre is the mean energy of the middle 80% of its filled states, over all its element's atoms, and its marks are the means around their 10% and 90% points. Its count includes its share of the bonds, so a formally empty shell has one too.", "What a shell has below the lowest energy that is counted, as in the 2s bands of N, O and F, is left out, so its count can be short.", "Energies are from the Fermi level, and states are counted down to −12 eV. A shell may have gaps between its marks, so its centre is a mean and needn't be a level. Weight in a distant band can pull a mark far out, and the centre too.", "Densities of states are of both spins, and are converged to about 5%, except beside narrow peaks and in dips. Those at the Fermi level are averaged over about 0.1 eV, so beside a steep edge they take in its tail.", "The rest of the states lies in shells that aren't named, such as most elements' outer s, or in no orbital, as between the atoms. Most metals' empty p shells aren't projected on, so their neighbours' counts and shares take in part of that weight.", "The d shell of La is wide enough to take in part of the neighbours' states, so its weight in the filled states and at the Fermi level can be too high.", "The f shell of La is empty in the free atom, so its count is mixed in from other states, and its weight in the filled states and at the Fermi level depends much on the projection.", "These states are calculated without spin–orbit coupling, which would split Ir 5d and Pt 5d."], "values": {"filled_shells": {"La 5d": {"electrons_per_atom": 2.0, "centre_eV": -2.27, "lower_mark_eV": -4.0, "upper_mark_eV": -0.3}, "La 4f": {"electrons_per_atom": 0.2, "centre_eV": -2.23, "lower_mark_eV": -3.8, "upper_mark_eV": -0.3}, "Ir 5d": {"electrons_per_atom": 8.0, "centre_eV": -2.47, "lower_mark_eV": -3.1, "upper_mark_eV": -2.0}, "Pt 5d": {"electrons_per_atom": 8.9, "centre_eV": -3.87, "lower_mark_eV": -4.1, "upper_mark_eV": -2.9}, "N 2p": {"electrons_per_atom": 3.9, "centre_eV": -2.91, "lower_mark_eV": -3.9, "upper_mark_eV": -2.0}}, "states_at_the_fermi_level_per_eV_per_atom": 0.8, "mean_states_per_eV_per_atom_in_ranges_from_the_fermi_level": {"−1.5 to 0 eV": 0.47, "−0.3 to 0 eV": 0.72, "0 to 0.3 eV": 0.85, "0 to 1.5 eV": 1.02}, "shares_at_the_fermi_level_percent": {"La 5d": 68, "La 4f": 6, "Ir 5d": 6, "N 2p": 1, "Pt 5d": 1, "the rest": 17}, "states_at_the_fermi_level_per_eV_per_atom_of_its_element": {"La 5d": 0.91, "La 4f": 0.083, "Ir 5d": 0.24, "Pt 5d": 0.11, "N 2p": 0.12}}, "structure": {"cell": {"a": 6.931, "b": 7.427, "c": 12.335, "beta": 122.12}, "sites": [["La", "4e", 0.1256, 0.0627, 0.2665], ["La", "4e", 0.2773, 0.6638, 0.0787], ["La", "4e", 0.4071, 0.1892, 0.0659], ["Ir", "4e", 0.3025, 0.0986, 0.7638], ["Pt", "2a", 0, 0, 0], ["N", "2d", 0.5, 0, 0.5]], "relaxed_in": "r²SCAN", "starting_structure": "a calculated one from the Alexandria database"}, "ground_state": {"method": "r²SCAN", "program": "our DFT code", "energy_above_hull_meV_per_atom": 66, "magnetic_order": "none"}, "notes_on_the_results": {"notes": ["Within 1.5 eV of the Fermi level the density of states, per eV and atom and averaged over about 0.1 eV, is highest (1.41) at the upper end of that range. Within 1.5 eV of the Fermi level it is lowest (0.017) at the lower end of that range."]}, "run_times": {"this_property": ["Our DFT code, r²SCAN single point with density of states (20 atoms, 100 k-points, 630-point k-mesh for the density of states): 3.3 min on 16 vCPUs (Intel Xeon)."]}}